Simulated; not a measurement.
{"molecule": "GaMe(vinyl)", "what": "The cross section and rate for the ionisation of methyl(vinyl)gallium by electrons, with its polarisability, in the gas", "formula": "C3H6Ga", "ligands": {"Me": "methyl", "vinyl": "vinyl"}, "about": "Each species is calculated as one molecule in vacuum, in its lowest form found. Molecules are chosen to fill series, and some have never been made.", "series": ["The ions of MMe(vinyl), in the gas", "The ions of GaMeX, in the gas", "The ions of GaMeₙ(vinyl), in the gas", "The ions of GaMe₂₋ₙ(vinyl)ₙ, in the gas"], "method": {"structure": "The lowest form found of the neutral, a doublet, from starts that the learned potential OrbMol-v2 proposed. It was relaxed in ωB97X-D3(BJ), in PySCF.", "cross_section": "The binary-encounter-Bethe (BEB) model of Kim and Rudd (Phys. Rev. A 50, 3954), a formula with no fitted constant, on the binding and kinetic energies of Hartree–Fock orbitals from PySCF 2.15.1. Those are in def2-TZVP. The level with the largest share (99%) of the orbital that ωB97X-D3(BJ)'s ion lacks is moved to ωB97M-V's vertical ionisation energy, as is any that lies above that, and the others keep Hartree–Fock's energies, which are often too deep. The rates depend strongly on those levels, so they're rougher than the peak. It's the total over all the ions that a collision gives, but leaves out excitation followed by autoionisation. Orbitals of like energies are listed together. Atoms beyond Ne have that basis uncontracted, and SBKJC core potentials, after Huo and Kim (Chem. Phys. Lett. 319, 576). Ionisation from those cores is left out.", "on_G₀W₀'s_levels": "The same sum, on ωB97X-D3(BJ)'s orbitals in that basis, with their binding energies from PySCF's G₀W₀ (density-fitted, by analytic continuation), and with no level moved. Each estimates a band of the photoelectron spectrum, without spin–orbit coupling, though beyond about 20 eV a real band often breaks up into satellites. Levels that DFT puts deeper than 40 eV only keep DFT's energies, and are marked so. A level's make-up is Löwdin's, in the free atoms' orbitals. Each spin has levels of its own, which only roughly stand for the ion's multiplets.", "dipole_and_polarisability": "ωB97M-V without its VV10 term, in PySCF, with all electrons in x2c-TZVPPall and diffuse functions. The polarisability is the electronic part alone, from the dipole in small static fields."}, "checks_against_measurements": ["On 13 measured peak cross sections of main-group molecules (etchants, CO2 and halides of Si, Ga, Ge and Sn), BEB on Hartree–Fock's levels is off by a mean of 1.54 Å² (20.6%), and it misses the limits that were set beforehand (20% in values, 50% in their differences, and 85% of those with the right sign). Its mean signed error is -9.8%, and its largest is 3.71 Å². Its differences between related molecules are 38% off, and 10 of the 11 that are clearly not zero have the right sign. On those 13, BEB on G₀W₀'s levels is off by 22.7%, and misses the limits too. On 7 more (alcohols, oxides of nitrogen and C2H2), which are too few to judge, the two are off by 12.5% and 20.6%, or 16.1% and 19.5% with a rough value for SiMe4.", "The rates, and the cross sections away from the peak, aren't checked.", "On 240 measured photoelectron bands up to 20 eV, of 50 small closed-shell molecules with no metal (matched in order), G₀W₀ is off by a mean of 0.24 eV (1.6%) and at most 1.0 eV, which passes the limit of 3% that was set beforehand. On 58 measured first bands of closed shells, many with heavy atoms, G₀W₀ is off by a mean of 0.15 eV (1.3%) and at most 0.5 eV, which passes the limit of 3% that was set beforehand. Radicals' aren't checked.", "On 16 measured polarisabilities (of hydrides, halides, three metallocenes and OsO4), ωB97M-V is off by a mean of 0.31 Å³ (3.6%), which passes the limit of 6% that was set beforehand, as do its trends. It had no case like this one, so this counts as unchecked."], "vertical_ionisation_energy_eV": {"ωB97M-V": 7.08, "PBE0-D3(BJ)": 7.09, "r²SCAN-D4": 7.16, "B2GP-PLYP-D3(BJ)": 7.05, "CCSD(T)": 7.08}, "Hartree–Fock_orbitals_[binding_eV,kinetic_eV,electrons]": [[7.7, 24.4, 1, "moved to the ionisation energy"], [10.1, 34.0, 1], [10.3, 25.9, 2], [11.0, 35.0, 1], [13.2, 26.8, 1], [14.0, 26.6, 1], [14.8, 26.2, 4], [15.3, 32.5, 1], [15.6, 33.1, 1], [17.1, 26.1, 2], [20.8, 34.6, 2], [24.9, 37.2, 2], [27.8, 45.4, 2], [31.4, 349.5, 10], [122.6, 166.8, 6], [178.6, 88.6, 2], [305.2, 435.9, 6]], "BEB_cross_section_Å²": {"8 eV": 0.165, "10 eV": 0.521, "12 eV": 1.23, "15 eV": 2.41, "20 eV": 4.87, "30 eV": 8.2, "50 eV": 10.8, "70 eV": 11.3, "100 eV": 10.9, "200 eV": 8.6, "500 eV": 5.16, "1000 eV": 3.2}, "its_peak": {"eV": 70, "Å²": 11.3}, "BEB_rate_coefficient_for_Maxwellian_electrons_m³_per_s": {"kT = 2 eV": {"value": 7.2e-16, "with_the_methods'_highest_and_lowest_ionisation_energies": [6.9e-16, 7.3e-16]}, "kT = 3 eV": {"value": 4e-15, "with_the_methods'_highest_and_lowest_ionisation_energies": [3.9e-15, 4e-15]}, "kT = 5 eV": {"value": 2e-14, "with_the_methods'_highest_and_lowest_ionisation_energies": [2e-14, 2e-14]}, "kT = 10 eV": {"value": 8.8e-14, "with_the_methods'_highest_and_lowest_ionisation_energies": [8.7e-14, 8.8e-14]}}, "on_G₀W₀'s_levels": {"G₀W₀_levels_[binding_eV,kinetic_eV,electrons,make-up]": [[7.2, 27.3, 1, "49% Ga 4p, 23% Ga 4s"], [9.7, 36.3, 1, "66% C 2p"], [10.2, 37.2, 1, "67% C 2p"], [10.3, 28.1, 2, "95% C 2p"], [12.7, 27.7, 1, "50% C 2p, 24% Ga 4s"], [13.2, 28.5, 1, "51% C 2p, 28% H 1s"], [14.0, 27.2, 4, "58% C 2p, 36% H 1s"], [14.2, 33.5, 2, "65% C 2p"], [15.8, 26.7, 2, "66% C 2p, 23% H 1s"], [18.8, 36.9, 2, "32% C 2s, 31% H 1s"], [22.0, 49.3, 2, "48% C 2s, 37% H 1s"], [24.1, 102.7, 2, "51% C 2s"], [25.7, 344.0, 8, "97% Ga 3d"], [25.8, 310.0, 2, "86% Ga 3d"], [104.7, 165.7, 6, "100% Ga 3p", "DFT's"], [155.6, 87.9, 2, "99% Ga 3s", "DFT's"], [279.3, 435.5, 6, "99% C 1s", "DFT's"]], "BEB_cross_section_Å²": {"8 eV": 0.119, "10 eV": 0.455, "12 eV": 1.19, "15 eV": 2.56, "20 eV": 5.26, "30 eV": 8.89, "50 eV": 11.6, "70 eV": 12.1, "100 eV": 11.7, "200 eV": 9.29, "500 eV": 5.63, "1000 eV": 3.5}, "its_peak": {"eV": 70, "Å²": 12.1}, "BEB_rate_coefficient_for_Maxwellian_electrons_m³_per_s": {"kT = 2 eV": 6.7e-16, "kT = 3 eV": 4e-15, "kT = 5 eV": 2.1e-14, "kT = 10 eV": 9.4e-14}, "agreement": "Its first level, at 7.24 eV, is 2% above ωB97M-V's vertical ionisation energy. Its peak is 7% above that on Hartree–Fock's levels, and its rate at kT = 3 eV is within 1% of theirs."}, "in_ωB97M-V": {"dipole_moment_D": 0.51, "mean_polarisability_Å³": 11.4}, "atoms_in_ωB97X-D3(BJ)_Å": "Ga 0.000 0.000 0.000; C 1.986 0.035 0.174; H 2.326 1.076 0.194; H 2.269 -0.433 1.122; H 2.490 -0.485 -0.640; C -0.340 1.536 2.402; C -1.015 0.938 1.419; H 0.748 1.521 2.444; H -0.833 2.068 3.215; H -2.101 0.989 1.436", "run_times": ["ωB97X-D3(BJ) relaxations of a neutral species, with its vibrations, and its single points in four functionals and with spin–orbit coupling, and its ions at that structure, its Hartree–Fock orbitals and its dipole in small fields, in PySCF (10 atoms): 694 s on 4 vCPUs (AMD EPYC).", "ωB97X-D3(BJ) single points of a neutral and its cation, with the neutral's Hartree–Fock orbitals and G0W0 levels, in PySCF (10 atoms): 94 s on 4 vCPUs (AMD EPYC)."]}